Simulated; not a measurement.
{"material": "HfO2 with Be on 3.12% of the cation sites and compensating vacancies on 1.56% of the O sites, stress-free", "series": ["HfO2 with 1 X on cation sites and 1 anion vacancy, in a cell of 32 formula units, stress-free: the element X changes", "Fluorite oxides with 1 Be on cation sites and 1 anion vacancy, in a cell of 32 formula units, stress-free: the host changes", "HfO2 with n Be on cation sites and n anion vacancies, in a cell of 32 formula units, stress-free: the number n changes"], "method": "Plane-wave PAW DFT in our DFT code, with static nuclei, in a neutral periodic cell of 32 formula units, Hf31BeO63. Structures were searched with the learned potential PET-MAD, which also proposed the steps, and relaxed on r²SCAN+rVV10's forces at the k-point (¼, ¼, ¼). Values in r²SCAN, PBEsol and LDA are each relaxed again in that functional, on its own lattice, and HSE06's are single points on the r²SCAN+rVV10 structures. Energies, gaps and charges are taken on four k-points that include Γ, after a search for lower electronic states, which also tries spin in the main method, and in the others if the gap is narrow. A gap is between the last filled and the first empty level there, a defect's included. The smooth cutoff is centred at 570 eV, or 510 eV in HSE06. The cell's edges are free and its angles held. The polar phase's long axis is a, its polar and spacer layers alternate along b, and its polar axis is c. Space groups are those of the pure oxides. The starting state was tested for a plateau by relaxing its atoms further, towards 0.001 eV/Å, and then its cell if they moved, and any fall of over 0.5 meV per formula unit was kept. The reversed states and any minimum on a route weren't tested so. The cations are in one fixed quasi-random arrangement. Coordinations are Hoppe's effective ones, with their weighted bond lengths. The dopants' and vacancies' sites aren't searched again in the reversed state, so it can differ in energy. Uniform reversal is a climbing elastic band on which the rows of anions along c are held in step, as is the ions' net shift along a and b. The atoms are otherwise free. A barrier is its top over the starting state. That top wasn't tested for a second unstable direction, so a lower way may lie beside it. The polarisation is half the charge that a reversal moves along c, by Berry phases. Those phases, and the images' and the reversed state's energies, are at (¼, ¼, ¼). The steepest slope is the field along c at which the band's own path would run downhill throughout. Nothing is relaxed in a field, so it only estimates the intrinsic coercive field. Real films switch by nuclei and moving walls, at lower fields. The free path holds no atoms, and its barrier depends on the cell's size. It was searched with PET-MAD, on which its way between the saddles rests. The other methods have only the saddle that is highest in the main one.", "known_errors": ["The checks against measurements give mean differences, for r²SCAN+rVV10 unless another method is named. Our marks were set beforehand. A value's is in brackets, and changes between compositions or stresses have to be within 50% of their size, with 80% going the right way.", "The polarisation by the tetragonal route, against spontaneous ones inferred from Y-doped HfO2 films: 12% off on 3 values (mark 20%). This met our marks.", "That polarisation, against √3 times the remanent one of (111) HfO2 films with Ce, Y or Zr: 2.1 times as large on 5 values (mark 20%); the changes are 46% off; 2 of 2 go the right way. This missed our marks. A remanent value counts only the part of a film that is polar and switches.", "The steepest slope of a uniform reversal's energy against its polarisation, on the route where it's least, against the coercive fields along c of (111) HfO2 films with Ce, Y or Zr: 7.7 times as large on 5 values (mark 50%). This missed our marks. Films switch by nuclei and moving walls.", "Barriers have no measured values. Other dopants weren't checked, nor the effects of vacancies or strain.", "VASP's r²SCAN+rVV10 differs by 4% on 22 barriers (of 74 meV per formula unit on average).", "In undoped crystals, on 24 barriers (of 106 meV per formula unit on average), the differences from the RPA are 5% for r²SCAN+rVV10, 7% for r²SCAN, 5% for PBEsol, 9% for LDA and 12% for HSE06.", "The free path is searched twice, the second time harder, and the lower sound one is kept. ", "Our DFT code warns that the Berry phases' mesh is coarse, but 2×2×4 k-points changed 15 polarisations by 0.3% at most.", "Another quasi-random arrangement of the dopants changed 48 uniform barriers by 11% on average, and 37 meV per formula unit at most."], "starting_state": {"r²SCAN+rVV10": {"a_b_c_A": [5.232, 5.032, 5.033], "volume_per_cation_site_A3": 33.13, "by_element": {"Be": {"coordination": 3.0, "bond_A": 1.565, "bader_charge_e": 1.76}, "Hf": {"coordination": 6.7, "bond_A": 2.126, "bader_charge_e": 2.73}, "O": {"coordination": 3.3, "bond_A": 2.1, "bader_charge_e": -1.37}}, "mean_anion_shifts_from_fluorite_A": {"tetragonal_along_a": 0.354, "polar_along_c": 0.267, "antipolar_along_c": 0.285}}, "gap_eV": {"r²SCAN+rVV10": 4.22, "HSE06": 5.4}}, "uniform_reversal": {"by the tetragonal structure": {"motion": "The threefold oxygens go back through their fluorite sites, and the same layers end polar.", "barrier_meV_per_formula_unit": {"r²SCAN+rVV10": 57.6, "r²SCAN": 56.1, "PBEsol": 53.4, "LDA": 56.7, "HSE06": 51.6}, "polarisation_uC_per_cm2": {"r²SCAN+rVV10": 50.5, "r²SCAN": 48.4, "PBEsol": 50.7, "LDA": 53.2}, "steepest_slope_as_a_field_there_and_back_MV_per_cm": {"r²SCAN+rVV10": [15.1, 13.9], "r²SCAN": [14.2, 13.9], "PBEsol": [13.9, 13.2], "LDA": [15.7, 12.8]}, "reversed_state's_energy_meV_per_formula_unit": {"r²SCAN+rVV10": 6.5, "PBEsol": 4.6, "LDA": 4.5}, "r²SCAN+rVV10": {"tetragonal_minimum": "a distorted one, in which only 66% of the Hf and Zr that could have eight bonds keep them", "anions'_mean_travel_against_the_cations_A": 0.542, "effective_charge_of_an_anion_over_that_travel_e": -1.95, "images": {"charge_switched_uC_per_cm2": [0.0, 7.0, 14.3, 21.4, 28.0, 40.9, 55.3, 63.6, 73.7, 82.6, 90.2, 98.0, 100.9], "energy_meV_per_formula_unit": [0.0, 10.8, 32.9, 50.8, 57.6, 44.1, 34.0, 44.2, 54.8, 45.1, 24.5, 17.4, 6.5], "largest_force_left_eV_per_A": 0.04}}, "top": {"r²SCAN+rVV10": {"a_b_c_A": [5.217, 5.055, 5.051], "volume_per_cation_site_A3": 33.3, "by_element": {"Be": {"coordination": 3.0, "bond_A": 1.594, "bader_charge_e": 1.76}, "Hf": {"bond_A": 2.117, "bader_charge_e": 2.73}, "O": {"coordination": 3.1, "bond_A": 2.096, "bader_charge_e": -1.37}}, "mean_anion_shifts_from_fluorite_A": {"tetragonal_along_a": 0.317, "polar_along_c": 0.114, "antipolar_along_c": 0.115}}, "gap_eV": {"r²SCAN+rVV10": 4.82, "HSE06": 6.02}}}, "with the layers changing roles": {"motion": "The spacer layers turn polar as the polar ones turn into spacers. Halfway is the Pbcn structure, or the tetragonal one where the antipolar shift vanishes.", "barrier_meV_per_formula_unit": {"r²SCAN+rVV10": 87.2, "r²SCAN": 59.2, "PBEsol": 82.0, "LDA": 132.6, "HSE06": 46.1}, "HSE06_along_the_band": {"about": "The r²SCAN+rVV10 top is image 12, where the start is 0. HSE06 was run on each inner image whose r²SCAN+rVV10 energy over the start is positive and exceeds 80% of HSE06's at that top, and its highest counts as its top. Its own path wasn't relaxed.", "energy_by_image_meV_per_formula_unit": {"2": 18.9, "3": 36.0, "4": 42.8, "5": 38.0, "6": 25.4, "7": 8.1, "8": 23.2, "9": 17.0, "10": 22.9, "11": 33.5, "12": 41.5, "13": 46.1, "14": 37.0, "15": 17.8}}, "another_way": "In r²SCAN+rVV10 this band keeps an antipolar shift halfway, as the Pbcn structure does. A second band to the same state, begun by the tetragonal structure, has a barrier of 64.5 meV per formula unit. So this route's other values aren't for the lowest way to that state.", "polarisation_uC_per_cm2": {"r²SCAN+rVV10": 47.7, "r²SCAN": 45.7, "PBEsol": 47.9, "LDA": 50.4}, "reversed_state's_energy_meV_per_formula_unit": {"r²SCAN+rVV10": -2.0, "LDA": -4.3}, "no_field": "In r²SCAN+rVV10, r²SCAN, PBEsol and LDA the band takes another way, or is too irregular for one.", "antipolar_shift_near_halfway_A": {"r²SCAN+rVV10": 0.38, "r²SCAN": 0.39, "PBEsol": 0.39, "LDA": 0.38}, "r²SCAN+rVV10": {"anions'_mean_travel_against_the_cations_A": 0.503, "effective_charge_of_an_anion_over_that_travel_e": -1.99, "images": {"charge_switched_uC_per_cm2": [0.0, 7.4, 15.3, 23.2, 30.7, 37.4, 43.3, 48.8, 47.2, 45.4, 47.9, 52.1, 56.4, 64.5, 72.1, 80.0, 88.0, 95.4], "energy_meV_per_formula_unit": [0.0, 9.7, 34.0, 60.3, 77.0, 81.9, 78.5, 70.4, 84.1, 80.4, 82.1, 85.9, 87.3, 80.3, 61.4, 33.2, 7.9, -2.0], "largest_force_left_eV_per_A": 0.06}}, "top": {"r²SCAN+rVV10": {"a_b_c_A": [5.523, 4.98, 5.141], "volume_per_cation_site_A3": 35.35, "by_element": {"Be": {"coordination": 3.0, "bond_A": 1.57, "bader_charge_e": 1.76}, "Hf": {"coordination": 5.8, "bond_A": 2.081, "bader_charge_e": 2.73}, "O": {"coordination": 2.8, "bond_A": 2.059, "bader_charge_e": -1.37}}, "mean_anion_shifts_from_fluorite_A": {"tetragonal_along_a": 0.493, "polar_along_c": -0.034, "antipolar_along_c": 0.329}}, "gap_eV": {"r²SCAN+rVV10": 4.6, "HSE06": 5.82}}}, "across the cation planes": {"motion": "The threefold oxygens go on through a plane of cations, by the Pbcm structure. That moves charge the opposite way to the other two routes.", "barrier_meV_per_formula_unit": {"r²SCAN+rVV10": 168.8, "r²SCAN": 184.3, "PBEsol": 167.0, "LDA": 159.8, "HSE06": 201.4}, "polarisation_uC_per_cm2": {"r²SCAN+rVV10": 70.3, "r²SCAN": 71.5, "PBEsol": 70.1, "LDA": 69.9}, "steepest_slope_as_a_field_there_and_back_MV_per_cm": {"r²SCAN+rVV10": [25.0, 17.1], "r²SCAN": [25.7, 18.3], "PBEsol": [24.9, 17.5], "LDA": [25.9, 17.3]}, "reversed_state's_energy_meV_per_formula_unit": {"r²SCAN+rVV10": 14.1, "r²SCAN": 15.7, "PBEsol": 12.9, "LDA": 11.7}, "r²SCAN+rVV10": {"anions'_mean_travel_against_the_cations_A": 0.724, "effective_charge_of_an_anion_over_that_travel_e": -2.04, "images": {"charge_switched_uC_per_cm2": [0.0, 7.2, 15.0, 28.3, 46.0, 70.1, 88.9, 106.4, 121.8, 132.9, 140.5], "energy_meV_per_formula_unit": [0.0, 13.0, 52.6, 96.8, 142.6, 168.6, 154.0, 111.9, 59.8, 24.8, 14.1], "largest_force_left_eV_per_A": 0.05}}, "top": {"r²SCAN+rVV10": {"a_b_c_A": [5.262, 4.985, 4.905], "volume_per_cation_site_A3": 32.17, "by_element": {"Be": {"coordination": 2.9, "bond_A": 1.573, "bader_charge_e": 1.76}, "Hf": {"coordination": 6.2, "bond_A": 2.117, "bader_charge_e": 2.71}, "O": {"coordination": 3.1, "bond_A": 2.086, "bader_charge_e": -1.36}}, "mean_anion_shifts_from_fluorite_A": {"tetragonal_along_a": 0.384, "polar_along_c": 0.623, "antipolar_along_c": 0.609}}, "gap_eV": {"r²SCAN+rVV10": 3.72, "HSE06": 4.89}}}}, "easiest_uniform_route": {"r²SCAN+rVV10": "by the tetragonal structure", "r²SCAN": "by the tetragonal structure", "PBEsol": "by the tetragonal structure", "LDA": "by the tetragonal structure", "HSE06": "with the layers changing roles", "note": "r²SCAN+rVV10 counts the second band with the layers changing roles. The other methods have only the first bands."}, "lowest_free_path_found": {"search": "PET-MAD relaxed 14 paths, towards 3 reversed states. The one that was kept, by its r²SCAN+rVV10 top, began as the route by the tetragonal structure, taken as a moving front. It has 3 high summits in PET-MAD, of which r²SCAN+rVV10 refined 1. No path began from the second, lower band with the layers changing roles, which might have led to a lower one.", "barrier_meV_per_formula_unit": {"r²SCAN+rVV10": 48.5, "r²SCAN": 46.0, "PBEsol": 42.8, "LDA": 40.4, "HSE06": 43.7}, "r²SCAN+rVV10": {"barrier_eV_per_cell": 1.55, "barrier_over_the_lowest_uniform_one": 0.84, "rows_of_oxygen_at_the_top": {"under a fifth of the way": 2, "on their way": 6, "over four fifths of the way": 0}}, "top": {"r²SCAN+rVV10": {"a_b_c_A": [5.216, 5.051, 5.048], "volume_per_cation_site_A3": 33.25, "by_element": {"Be": {"coordination": 3.9, "bond_A": 1.674, "bader_charge_e": 1.77}, "Hf": {"bond_A": 2.117, "bader_charge_e": 2.73}, "O": {"coordination": 3.1, "bond_A": 2.098, "bader_charge_e": -1.37}}, "mean_anion_shifts_from_fluorite_A": {"tetragonal_along_a": 0.317, "polar_along_c": 0.13, "antipolar_along_c": 0.114}}, "gap_eV": {"r²SCAN+rVV10": 4.8, "HSE06": 6.01}}}, "changes": {"from": "HfO2, stress-free", "the barrier to uniform reversal by the tetragonal structure, in meV per formula unit": {"r²SCAN+rVV10": -28.0, "r²SCAN": -28.5, "HSE06": -28.6, "methods_agree_on_the_sign": "yes"}, "the barrier to uniform reversal with the layers changing roles, in meV per formula unit": {"r²SCAN+rVV10": -5.6, "LDA": -2.0, "HSE06": -5.9, "methods_agree_on_the_sign": "too close to tell"}, "the barrier to uniform reversal across the cation planes, in meV per formula unit": {"r²SCAN+rVV10": 1.1, "HSE06": 1.3, "methods_agree_on_the_sign": "no"}, "the barrier on the lowest free path found, in meV per formula unit": {"methods_agree_on_the_sign": "yes", "note": "The two paths lead to different reversed states, by different routes, which the methods can rank differently."}, "the polarisation that reverses by the tetragonal structure, in μC/cm²": {"r²SCAN+rVV10": -3.4, "r²SCAN": -3.8, "PBEsol": -3.7, "LDA": -3.7, "methods_agree_on_the_sign": "yes"}, "the polarisation that reverses across the cation planes, in μC/cm²": {"r²SCAN+rVV10": 2.1, "r²SCAN": 2.2, "PBEsol": 2.4, "LDA": 2.5, "methods_agree_on_the_sign": "yes"}}, "r²SCAN+rVV10_structure_at_the_top_by_the_tetragonal_structure": {"cell_A": [[10.434, 0.0, 0.0], [0.0, 10.109, 0.0], [0.0, 0.0, 10.102]], "fractional_positions": {"Be": "0.0513 0.9305 0.9938", "Hf": "0.0062 0.0059 0.5184; 0.0122 0.2662 0.2769; 0.9982 0.2321 0.7821; 0.0004 0.5003 0.0068; 0.9957 0.5029 0.5249; 0.0008 0.7584 0.2612; 0.9949 0.7527 0.7734; 0.2350 0.0045 0.2549; 0.2414 0.0047 0.7648; 0.2636 0.2391 0.0110; 0.2559 0.2403 0.5115; 0.2374 0.5067 0.2641; 0.2334 0.4977 0.7658; 0.2690 0.7403 0.0090; 0.2476 0.7442 0.5117; 0.5150 0.0023 0.0071; 0.5012 0.0066 0.5066; 0.4895 0.2602 0.2637; 0.4884 0.2560 0.7540; 0.5141 0.5087 0.9998; 0.5052 0.5136 0.4996; 0.4857 0.7519 0.2616; 0.4866 0.7480 0.7486; 0.7365 0.9934 0.2684; 0.7355 0.0184 0.7572; 0.7456 0.2586 0.9992; 0.7579 0.2508 0.4965; 0.7521 0.5019 0.2545; 0.7372 0.5161 0.7495; 0.7658 0.7567 0.0126; 0.7657 0.7542 0.5129", "O": "0.1525 0.1639 0.1611; 0.1063 0.1315 0.4020; 0.1432 0.1368 0.6482; 0.1094 0.1183 0.9004; 0.0835 0.4173 0.1689; 0.1498 0.3796 0.4074; 0.0736 0.3935 0.6735; 0.1560 0.3795 0.9169; 0.1582 0.6596 0.1564; 0.0983 0.6304 0.4001; 0.1420 0.6359 0.6491; 0.1077 0.6275 0.8984; 0.0805 0.9131 0.1476; 0.1530 0.8816 0.3944; 0.0875 0.8905 0.6565; 0.1676 0.8740 0.9020; 0.4108 0.1249 0.1344; 0.3533 0.1184 0.3845; 0.3921 0.1188 0.6353; 0.3583 0.1092 0.8885; 0.3362 0.3661 0.1634; 0.4026 0.3651 0.4133; 0.3240 0.3544 0.6657; 0.4105 0.3581 0.9111; 0.4040 0.6201 0.1330; 0.3514 0.6223 0.3858; 0.3882 0.6154 0.6304; 0.3582 0.6104 0.8832; 0.3393 0.8718 0.1486; 0.4038 0.8645 0.4045; 0.3329 0.8621 0.6536; 0.4214 0.8556 0.9057; 0.6797 0.1111 0.1198; 0.6026 0.1288 0.3761; 0.6418 0.1473 0.6271; 0.5992 0.1409 0.8808; 0.5960 0.3705 0.1343; 0.6505 0.3822 0.3887; 0.5749 0.4032 0.6510; 0.6558 0.3962 0.8887; 0.6608 0.6144 0.1164; 0.6036 0.6279 0.3657; 0.6384 0.6439 0.6219; 0.6049 0.6421 0.8734; 0.5908 0.8792 0.1553; 0.6522 0.8863 0.4153; 0.5806 0.9037 0.6645; 0.6762 0.9027 0.9126; 0.8604 0.1288 0.3578; 0.8926 0.1288 0.6287; 0.8470 0.1318 0.8800; 0.8492 0.3405 0.1547; 0.9026 0.3760 0.4017; 0.8258 0.3826 0.6342; 0.9032 0.3680 0.9010; 0.9061 0.6166 0.1398; 0.8499 0.6238 0.3860; 0.8927 0.6318 0.6383; 0.8545 0.6229 0.8836; 0.8357 0.8513 0.1781; 0.9076 0.8703 0.4165; 0.8371 0.8683 0.6724; 0.9324 0.8574 0.9339"}}, "run_times": ["tighter r²SCAN+rVV10 relaxations of the phases in our DFT code, 5 runs (95 atoms): 641 to 1,324 s each on 8 vCPUs (Intel Xeon).", "one route's r²SCAN+rVV10 relaxations and elastic bands in our DFT code, with starts and steps from PET-MAD, 5 runs (95 atoms): 663 to 4,809 s each on 8 vCPUs (AMD EPYC, Intel Xeon).", "a search for paths with PET-MAD, and its r²SCAN+rVV10 saddles in our DFT code, 2 runs (95 atoms): 1,374 to 1,784 s each on 16 vCPUs (Intel Xeon 6975P-C, Intel Xeon Platinum 8488C).", "r²SCAN+rVV10 single points in our DFT code, with a search for lower electronic states and Bader charges (95 atoms): 1,745 s on 16 vCPUs (AMD EPYC 9755).", "the phases, bands and saddle relaxed again in r²SCAN, in our DFT code, with steps from PET-MAD (95 atoms): 1,796 s on 8 vCPUs (AMD EPYC).", "tighter r²SCAN relaxations of the phases in our DFT code (95 atoms): 400 s on 8 vCPUs (Intel Xeon).", "r²SCAN single points in our DFT code, with a search for lower electronic states (95 atoms): 1,451 s on 16 vCPUs (Intel Xeon).", "the phases, bands and saddle relaxed again in PBEsol, in our DFT code, with steps from PET-MAD (95 atoms): 1,325 s on 8 vCPUs (AMD EPYC).", "tighter PBEsol relaxations of the phases in our DFT code (95 atoms): 1,262 s on 8 vCPUs (Intel Xeon).", "PBEsol single points in our DFT code, with a search for lower electronic states (95 atoms): 168 s on 16 vCPUs (Intel Xeon 6975P-C).", "the phases, bands and saddle relaxed again in LDA, in our DFT code, with steps from PET-MAD (95 atoms): 1,697 s on 8 vCPUs (AMD EPYC).", "tighter LDA relaxations of the phases in our DFT code (95 atoms): 316 s on 8 vCPUs (Intel Xeon).", "LDA single points in our DFT code, with a search for lower electronic states (95 atoms): 86 s on 16 vCPUs (AMD EPYC).", "HSE06 single points in our DFT code, with a search for lower electronic states, 2 runs (95 atoms): 77 to 118 s each on one H100.", "r²SCAN+rVV10 single points in our DFT code, with a search for lower electronic states and Berry phases (95 atoms): 4,691 s on 16 vCPUs (Intel Xeon).", "r²SCAN single points in our DFT code, with a search for lower electronic states and Berry phases (95 atoms): 1,896 s on 16 vCPUs (Intel Xeon 6975P-C).", "PBEsol single points in our DFT code, with a search for lower electronic states and Berry phases (95 atoms): 344 s on 16 vCPUs (AMD EPYC 9R45).", "LDA single points in our DFT code, with a search for lower electronic states and Berry phases (95 atoms): 600 s on 16 vCPUs (AMD EPYC 9755).", "r²SCAN+rVV10 single points in our DFT code, with a search for lower electronic states (95 atoms): 438 s on 8 vCPUs (Intel Xeon)."]}